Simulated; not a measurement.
{"formula": "KAmPo2", "space_group": "R-3m", "property": "orbital make-up of the electronic states", "method": {"name": "r²SCAN+rVV10, with Löwdin's projections of the states", "program": "our DFT code", "known_error": "In our tests on 61 crystals, our DFT code and VASP agreed within 0.05 eV on a centre and 1 point on a share nine times in ten, but another choice of orbitals often changes a share by 10 to 60% of itself, and typically moves a centre by 0.1 eV, or by 0.3 for an early metal's d and 0.7 for a metal's p."}, "notes": ["Our DFT code projects the states on free atoms' orbitals, made orthogonal by Löwdin's method, and our own script averages over energy, so counts and shares are approximate.", "A shell's centre is the mean energy of the middle 80% of its filled states, over all its element's atoms, and its marks are the means around their 10% and 90% points. Its count includes its share of the bonds, so a formally empty shell has one too.", "Energies are from the Fermi level, and states are counted down to −12 eV, or −17 for K 3p, Am 6d and Po 6p. A shell may have gaps between its marks, so its centre is a mean and needn't be a level. Weight in a distant band can pull a mark far out, and the centre too.", "In reality the 5f states of Am are much changed by spin–orbit coupling and by correlation, which are left out, so their figures are only a rough guide.", "Densities of states are of both spins, and are converged to about 5%, except beside narrow peaks and in dips. Those at the Fermi level are averaged over about 0.1 eV, so beside a steep edge they take in its tail.", "The empty d shell of K isn't projected on, though those of Ca, Sr and Ba are. So the other atoms' figures take in part of that weight, and can read up to about a fifth higher than they would beside one of those three.", "The rest of the states lies in shells that aren't named, such as most elements' outer s, or in no orbital, as between the atoms. Most metals' empty p shells aren't projected on, so their neighbours' counts and shares take in part of that weight.", "The d shell of Am is wide enough to take in part of the neighbours' states, so its weight in the filled states and at the Fermi level can be too high.", "These states are calculated without spin–orbit coupling, which would split Po 6p.", "The remaining notes are on the crystal's structure and ground state.", "Nearly all the compounds of Am and Po from which the hull is built are copies of like elements' compounds, so a missing competing phase is likelier than usual.", "A partly filled 5f shell has several states in r²SCAN, and a calculation can end in one that is up to 0.1 eV per atom above the lowest, with another gap and another ranking of the magnetic orders. In our tests, r²SCAN's volumes for metals with moments on americium ran from 4 to 15% too large. In our tests against measurement, r²SCAN bound trivalent americium too weakly, by about 0.8 eV for each Am atom, and tetravalent by 0.4. So it can make americium divalent where it really isn't.", "The ground state's moments on americium are the spins alone, without the orbital moments that spin–orbit coupling brings. In trivalent americium, the usual kind, the orbital moment cancels the spin, so americium may really have no moment.", "DFT can miss strong correlation in the 5f bands of americium, so the real states at the Fermi level may be quite different.", "r²SCAN+rVV10 can give a metal moments that are too large, or that the real one lacks, and can choose the wrong order."], "caution": "The crystal's structure or ground state is in some doubt; see the notes after the results.", "values": {"filled_shells": {"K 3p": {"electrons_per_atom": 6.0, "centre_eV": -14.08, "lower_mark_eV": -14.1, "upper_mark_eV": -14.0}, "Am 6d": {"electrons_per_atom": 1.9, "centre_eV": -2.95, "lower_mark_eV": -12.0, "upper_mark_eV": -1.0}, "Am 5f": {"electrons_per_atom": 6.6, "centre_eV": -0.62, "lower_mark_eV": -1.2, "upper_mark_eV": -0.3}, "Po 6p": {"electrons_per_atom": 4.5, "centre_eV": -1.61, "lower_mark_eV": -2.7, "upper_mark_eV": -0.7}}, "states_at_the_fermi_level_per_eV_per_atom": 0.82, "mean_states_per_eV_per_atom_in_ranges_from_the_fermi_level": {"−1.5 to 0 eV": 1.97, "−0.3 to 0 eV": 0.79, "0 to 0.3 eV": 0.52, "0 to 1.5 eV": 0.17}, "shares_at_the_fermi_level_percent": {"Am 5f": 58, "Po 6p": 35, "Am 6d": 4, "the rest": 3}, "states_at_the_fermi_level_per_eV_per_atom_of_its_element": {"Am 6d": 0.12, "Am 5f": 1.91, "Po 6p": 0.58}}, "structure": {"cell": {"a": 4.685, "c": 24.659}, "sites": [["K", "3a", 0, 0, 0], ["Am", "3b", 0, 0, 0.5], ["Po", "6c", 0, 0, 0.2388]], "relaxed_in": "r²SCAN+rVV10", "starting_structure": "a guess, made by putting other elements into another crystal's structure, with its cell estimated from like compounds, by learned potentials and a fit to DFT's volumes"}, "ground_state": {"method": "r²SCAN+rVV10", "program": "our DFT code", "energy_above_hull_meV_per_atom": 9, "magnetic_order": "antiferromagnetic", "kind_of_order_is_decided_in_this_method": false}, "notes_on_the_results": {"notes": ["Within 1.5 eV of the Fermi level the density of states, per eV and atom and averaged over about 0.1 eV, is highest (4.12) at −0.55 eV. It stays above half of that from −0.78 to −0.43 eV. Within 1.5 eV of the Fermi level it is lowest (0.000) at +1.30 eV.", "The remaining notes are on the crystal's structure and ground state.", "The magnetic order is undecided, since the lowest states are too close to rank with confidence."]}, "run_times": {"this_property": ["Our DFT code, r²SCAN+rVV10 single point with density of states (8 atoms, 9×9×9 k-mesh, 16×16×16 k-mesh for the density of states, spin-polarised): 2.3 min on 16 vCPUs (Intel Xeon)."]}}